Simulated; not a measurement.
{"formula": "CsLiUP2S8", "space_group": "R-3c", "property": "orbital make-up of the electronic states", "method": {"name": "r²SCAN+rVV10, with Löwdin's projections of the states", "program": "our DFT code", "known_error": "In our tests on 61 crystals, our DFT code and VASP agreed within 0.05 eV on a centre and 1 point on a share nine times in ten, but another choice of orbitals often changes a share by 10 to 60% of itself, and typically moves a centre by 0.1 eV, or by 0.3 for an early metal's d and 0.7 for a metal's p."}, "notes": ["Our DFT code projects the states on free atoms' orbitals, made orthogonal by Löwdin's method, and our own script averages over energy, so counts and shares are approximate.", "A shell's centre is the mean energy of the middle 80% of its filled states, over all its element's atoms, and its marks are the means around their 10% and 90% points. Its count includes its share of the bonds, so a formally empty shell has one too.", "Energies are from the valence-band top, and states are counted down to −12 eV, or −17 for Cs 5p, U 6d, P 3p and S 3p. A shell may have gaps between its marks, so its centre is a mean and needn't be a level. Weight in a distant band can pull a mark far out, and the centre too.", "In reality the 5f states of U are much changed by spin–orbit coupling and by correlation, which are left out, so their figures are only a rough guide.", "The shares of the highest filled and the lowest empty state are means over any states that are degenerate with them. Those within 0.3 eV can differ, since a flatter band nearby can outweigh that state.", "The rest of the states lies in shells that aren't named, such as most elements' outer s, or in no orbital, as between the atoms. Most metals' empty p shells aren't projected on, so their neighbours' counts and shares take in part of that weight.", "The empty d shell of Cs isn't projected on, so the other atoms' shares take in part of that weight.", "The d shell of U is wide enough to take in part of the neighbours' states, so its weight in the filled states can be too high.", "These states are calculated without spin–orbit coupling, which would split Cs 5p.", "The remaining notes are on the crystal's structure and ground state.", "A partly filled 5f shell has several states in r²SCAN, and a calculation can end in one that is up to 0.1 eV per atom above the lowest, with another gap and another ranking of the magnetic orders.", "The ground state's moments on uranium are the spins alone, without the orbital moments that spin–orbit coupling brings. The real moments on uranium, and their order, may be quite different, or they may vanish.", "r²SCAN puts the filled 5f levels of uranium too high and the empty ones too low, so the real gap may be much wider than r²SCAN's.", "With spin–orbit coupling a gap in r²SCAN+rVV10 is usually too narrow, so it needn't be nearer the real one than the gap without.", "r²SCAN+rVV10 can choose the wrong magnetic order, or give one to a crystal that really has none."], "caution": "The crystal's structure or ground state is in some doubt; see the notes after the results.", "structure": {"cell": {"a": 15.242, "c": 28.972}, "sites": [["Cs", "6a", 0, 0, 0.25], ["Cs", "12c", 0, 0, 0.075], ["Li", "18e", 0.3677, 0, 0.25], ["U", "18e", 0.6649, 0, 0.25], ["P", "36f", 0.0401, 0.5122, 0.8372], ["S", "36f", 0.0003, 0.186, 0.1477], ["S", "36f", 0.0095, 0.4852, 0.906], ["S", "36f", 0.0058, 0.2497, 0.6632], ["S", "36f", 0.0878, 0.5159, 0.7019]], "relaxed_in": "r²SCAN+rVV10", "starting_structure": "a calculated one from the Materials Project"}, "values": {"filled_shells": {"Cs 5p": {"electrons_per_atom": 6.0, "centre_eV": -8.37, "lower_mark_eV": -8.7, "upper_mark_eV": -7.9}, "U 6d": {"electrons_per_atom": 2.3, "centre_eV": null, "lower_mark_eV": null, "upper_mark_eV": -1.6}, "U 5f": {"electrons_per_atom": 2.8, "centre_eV": -0.56, "lower_mark_eV": -2.4, "upper_mark_eV": 0.0}, "P 3p": {"electrons_per_atom": 2.8, "centre_eV": null, "lower_mark_eV": null, "upper_mark_eV": -4.8}, "S 3p": {"electrons_per_atom": 4.6, "centre_eV": -2.74, "lower_mark_eV": -6.1, "upper_mark_eV": -1.0}}, "shares_within_0.3_eV_of_the_valence_band_top_percent": {"U 5f": 87, "S 3p": 11, "U 6d": 1, "the rest": 1}, "shares_within_0.3_eV_of_the_conduction_band_bottom_percent": {"U 5f": 85, "S 3p": 10, "U 6d": 2, "P 3p": 1, "the rest": 3}, "shares_of_the_highest_filled_state_percent": {"U 5f": 80, "S 3p": 18, "the rest": 1}, "shares_of_the_lowest_empty_state_percent": {"U 5f": 86, "S 3p": 9, "U 6d": 2, "P 3p": 1, "the rest": 2}}, "ground_state": {"method": "r²SCAN+rVV10", "program": "our DFT code", "energy_above_hull_meV_per_atom": 0, "magnetic_order": "antiferromagnetic", "kind_of_order_is_decided_in_this_method": false}, "notes_on_the_results": {"notes": ["Part of U 6d lies far down, among the s bands, which pull its lower mark down to −13.4 eV, and can pull its centre too, which comes out at −4.70 eV, so neither is given as a value.", "Part of P 3p lies far down, among the s bands, which pull its lower mark down to −13.2 eV, and can pull its centre too, which comes out at −8.06 eV, so neither is given as a value.", "The highest energy at which Cs 5p holds most of the states is −8.04 eV, with no empty range between that and the next filled states.", "The remaining notes are on the crystal's structure and ground state.", "The magnetic order is undecided, since a search that included doubled cells couldn't be completed, and an order in one may lie lower. Within the cell too, the lowest states are too close to rank with confidence.", "Against the structure on which the magnetic orders were first compared, the lowest one's relaxation shifts atoms by up to 0.10 Å.", "The ground state's band edges weren't searched for again with spin–orbit coupling, so its gap with that may be too wide."]}, "run_times": {"this_property": ["Our DFT code, r²SCAN+rVV10 single point with density of states, with its SCF unconverged (78 atoms, 3×3×3 k-mesh, 5×5×5 k-mesh for the density of states, spin-polarised): 1.9 h on 16 vCPUs (Intel Xeon).", "Our DFT code, r²SCAN+rVV10 single point with density of states (78 atoms, 3×3×3 k-mesh, 5×5×5 k-mesh for the density of states, spin-polarised): 88 min on 32 vCPUs (Intel Xeon).", "Together these used 77 vCPU-hours."]}}